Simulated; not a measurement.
{"fragment": "N2", "formula": "N2", "covered_by": "(CH3)3CN*, 5 in the cell, or 2.9 a nm²", "face": "Mo(110)", "about": "Part of a network of reactions for the thermal atomic layer deposition of Mo on itself. The slab was cut from the crystal at rev-vdW-DF2's lattice (a = 3.149 Å), and is 6.7 Å thick, with its lowest 50% of atoms held. In rev-vdW-DF2's tests of this slab with Cl, CO and an adatom, a finer k-mesh than the energies' moved an energy of adsorption by up to 0.03 eV (1.5%), a wider cell (where the site was the same) by 0.02 eV (0.8%), and more held layers by 0.02 eV (0.9%), where the percentages are of those energies' mean size. ", "method": "Plane-wave PAW DFT in our DFT code. rev-vdW-DF2 made the structures and vibrations, from starts that learned potentials proposed, and r²SCAN+rVV10, optB88-vdW and RPBE are single points on those structures. optB88-vdW is close kin to rev-vdW-DF2, so their agreement shows little. RPBE has no dispersion, so it binds large fragments too weakly, to the slab and to each other. A star marks what is adsorbed. Energies are electronic, with no zero-point energy unless they say so. PET-MAD ran with D3 dispersion. The slab is Mo100, with its lowest 50 atoms held, in a cell of 1.75 nm² by 25 Å, with a dipole correction. Its k-mesh is 2×2 shifted for structures and 3×3 for energies, which are extrapolated from a Gaussian smearing of 0.2 eV. Each energy had a search for lower electronic states. rev-vdW-DF2's also tested for a magnet, and the other methods have spin only where it found one. In a bond or a structure the slab's atoms are marked (s) and the layer's (l), and z is from the slab's highest atom under the layer alone. Atoms count as bonded within 1.22 times the sum of their covalent radii plus 0.1 Å, and hollows of different stacking aren't told apart. Wavenumbers are with the slab held still, so by the reduced mass the stretch of a bond to one of its atoms is too low, by up to about half where that atom is much the lighter. The layer is held still too, so the stretch of a heavy atom's bond to one of its light atoms can be several times too low. The layer's copies are spectators, and whatever the equation names is added to them. Every structure has that same count, which stay whole on the slab but are arranged anew, and its energy is taken against the layer alone, as its own search arranged it, which needn't be the lowest way. What is added can squeeze the spectators into the rest of a small cell, which can cost more than on a wide face at this coverage. Only a metal atom that is added, bare or in a complex, may bond to spectators, and not if one of its ligands is their like. Any other bond to one counts as another species, and so as another step. Whether such a layer would form, or last at a process's temperature, isn't tested here.", "the_layer_alone_in_rev-vdW-DF2": {"copies_by_their_bonds": {"N to 3 Mo": 5}}, "known_errors": ["Against 9 binding energies of H, O and small molecules on Ru, Rh and Ir, derived from measurements, the mean absolute error was 0.33 eV (29% of the mean size) in rev-vdW-DF2, 0.49 (43%) in r²SCAN+rVV10, 0.33 (29%) in optB88-vdW and 0.29 (25%) in RPBE. In rev-vdW-DF2, all of them were too strong. RPBE's error is mostly that of NH₃ and two alkanes, which it binds too weakly or not at all. In rev-vdW-DF2, 7 differences between them of over 0.2 eV (0.61 on average) were 25% off, and 100% had the right sign. So rev-vdW-DF2 missed our pass mark (0.2 eV and 25%, with differences under 50% off and 85% right in sign). Trends between faces are barely tested. No measured case had a halogen, a precursor or a large ligand, or was on Mo or a compound.", "That check is of clean faces. Among spectators only two values were checked, water's binding among O on Ru and CO's barrier to burning among O on Rh (with 0.44 of a layer, against the measured 0.5), and the mean absolute error was 0.18 eV (20% of the mean size) in rev-vdW-DF2, 0.33 (37%) in r²SCAN+rVV10, 0.18 (21%) in optB88-vdW and 0.27 (30%) in RPBE. These are too few for a pass.", "A lower arrangement may exist. A fragment that is no step's reactant has seldom had such a start.", "Of 161 random states and tops on covered faces, a search twice as long from another seed found one lower by over 0.1 eV for 29 (18%), by 1.12 eV at most, and only a higher one for 25. It found one for 1 of the 2 that had none.", "In 14 random cases with no spin in the narrower cells, VASP's r²SCAN+rVV10 gave the saddles' heights over their two ends within 0.008 eV of this program's on average (1.0% of their mean size), and 0.04 eV at worst."], "search": "The learned potential PET-MAD relaxed 73 starts, and then 32 changes to the lowest. Some were set aside, as it bonded to a spectator (2 starts). Another learned potential relaxed the lowest again. DFT relaxed 4 of the proposed structures.", "reaction": "N2(g) → N2*", "its_energy_eV": {"covered": {"rev-vdW-DF2": -1.49, "r²SCAN+rVV10": -1.68, "optB88-vdW": -1.37, "RPBE": -0.47, "range": "1.21 eV, 97% of their mean size (0.31 eV without RPBE)", "signs": "agree"}, "clean": {"rev-vdW-DF2": -1.61, "r²SCAN+rVV10": -1.8, "optB88-vdW": -1.5, "RPBE": -0.78}}, "rise_from_the_clean_face_eV": {"rev-vdW-DF2": 0.12, "r²SCAN+rVV10": 0.11, "optB88-vdW": 0.13, "RPBE": 0.3, "range": "0.19 eV, 115% of their mean size (0.02 eV without RPBE)", "signs": "agree"}, "in_rev-vdW-DF2": {"bonded": "N to 3 Mo (×2)", "bonded_on_the_clean_face": "N to 3 Mo (×2)", "bonds_to_the_slab_Å": {"N1–Mo(s)": [2.03, 2.17, 2.23], "N2–Mo(s)": [2.09, 2.2, 2.25]}, "own_bonds_Å": {"N1–N2": 1.32}, "bader_charge_e": -1.46, "bader_charges_e": {"N1": -0.75, "N2": -0.71}, "work_function_eV": {"the_layer_alone": 3.5, "with_it": 3.52}, "wavenumbers_cm-1": "231 295 334 341 386 1106", "to_the_nearest_spectators_Å": ["N2–H(l) 2.84", "N1–H(l) 2.84", "N1–H(l) 3.06"], "structure_Å": "N1 0.00 0.00 1.24; N2 1.03 -0.83 1.26; Mo(s) 1.44 0.94 -0.08; Mo(s) -0.45 -1.75 -0.07; Mo(s) -1.40 0.89 0.07; Mo(s) 2.35 -1.74 -0.07; H(l) 3.47 -0.30 2.63; H(l) -1.87 0.39 3.34; H(l) -2.26 -1.48 2.68"}, "notes": ["Some of the clean face's values are from a cell of another width."], "run_times": ["a search for a fragment's layers with the learned potential PET-MAD (226 atoms): 4,236 s on 16 vCPUs (AMD EPYC).", "anneals by molecular dynamics, and relaxations with a learned potential, and not DFT (170 atoms): 142 s on one shared H100.", "relaxations with a learned potential, and not DFT, 2 runs (170 to 172 atoms): 2 to 3 s each on one shared H100.", "rev-vdW-DF2 relaxation of a slab in our DFT code, 8 runs (170 to 172 atoms): 277 to 1,989 s each on 16 vCPUs (AMD EPYC, Intel Xeon).", "a run of our DFT code that needed more memory, 2 runs (170 to 172 atoms): 297 s each on 16 vCPUs (AMD EPYC).", "rev-vdW-DF2 single point on a slab in our DFT code, with a search for lower electronic states, 2 runs (170 to 172 atoms): 303 to 338 s each on 32 vCPUs (AMD EPYC).", "a search for a fragment's poses with the learned potential PET-MAD (102 atoms): 215 s on 16 vCPUs (Intel Xeon).", "a search for a fragment's poses among spectators with the learned potential PET-MAD (172 atoms): 564 s on 16 vCPUs (AMD EPYC).", "r²SCAN+rVV10 single point on a slab in our DFT code, with a search for lower electronic states, 2 runs (170 to 172 atoms): 336 to 345 s each on 16 vCPUs (AMD EPYC).", "optB88-vdW single point on a slab in our DFT code, with a search for lower electronic states, 2 runs (170 to 172 atoms): 108 to 135 s each on 16 vCPUs (AMD EPYC).", "RPBE single point on a slab in our DFT code, with a search for lower electronic states, 2 runs (170 to 172 atoms): 95 to 102 s each on 16 vCPUs (AMD EPYC).", "rev-vdW-DF2 single point on a slab in our DFT code, with a search for lower electronic states (170 atoms): 82 s on 16 vCPUs (AMD EPYC).", "rev-vdW-DF2 force constants of an adsorbate by finite differences in our DFT code (172 atoms): 460 s on 16 vCPUs (AMD EPYC)."]}